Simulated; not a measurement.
{"material": "amorphous Ta₄₃Zr₃₅La₂₂ oxide", "nominal_atomic_percent": {"La": 7.09, "O": 67.79, "Ta": 13.85, "Zr": 11.27}, "how_its_cells_were_made": "The learned potential PET-MAD-S 1.6 cooled 6 melts of about 99 atoms (starting temperature 4100 to 4500 K) at 90 to 99 K/ps, with its pressure corrected to DFT's, to 45% of their starting temperature, and then to 300 K in a few ps. VASP, in r²SCAN+rVV10 without spin, then relaxed each glass's atoms and volume at 0 K. Springs kept the hot anions from pairing. So fast a quench leaves more disorder than a real glass has, and the composition may really crystallise or unmix.", "cell": "Number 2 of 6. One cell's values scatter about the glass's.", "atoms_in_the_cell": {"La": 7, "O": 70, "Ta": 15, "Zr": 11}, "structure": {"method": "A learned potential's quench, last relaxed in r²SCAN+rVV10 by our DFT code.", "cubic_cell_side_angstrom": 11.152, "positions_angstrom": {"La": [[3.15, 0.76, 1.96], [1.34, 9.03, 5.75], [3.19, 4.32, 10.62], [4.01, 3.33, 4.61], [9.05, 5.53, 9.12], [9.03, 9.94, 4.43], [0.18, 2.2, 3.93]], "O": [[11.02, 11.1, 5.53], [7.45, 9.8, 0.44], [4.99, 0.34, 6.48], [8.23, 6.22, 6.85], [6.34, 5.39, 8.58], [9.54, 5.74, 0.58], [6.36, 10.15, 8.98], [7.58, 7.07, 10.31], [3.66, 6.88, 10.17], [0.94, 10.35, 7.79], [0.19, 9.02, 3.64], [0.06, 5.51, 2.74], [9.53, 10.18, 8.04], [9.5, 10.13, 1.97], [5.55, 8.01, 0.36], [2.0, 1.3, 10.94], [6.66, 1.48, 8.15], [6.83, 9.9, 3.42], [5.68, 1.05, 11.03], [5.05, 10.13, 1.6], [4.45, 2.98, 1.31], [5.34, 6.02, 6.0], [8.39, 0.7, 9.87], [0.7, 0.36, 2.48], [2.81, 7.63, 4.59], [1.71, 4.36, 5.07], [7.07, 4.31, 2.15], [6.43, 7.3, 3.8], [3.86, 9.84, 10.45], [9.04, 1.32, 7.38], [2.6, 5.69, 7.72], [9.94, 3.18, 9.54], [2.38, 2.38, 3.36], [8.91, 1.11, 4.1], [3.06, 2.64, 6.81], [4.39, 2.84, 9.33], [7.28, 4.12, 4.92], [1.14, 6.17, 10.04], [7.99, 7.52, 1.91], [0.56, 7.73, 7.86], [1.44, 9.0, 9.94], [2.28, 6.59, 1.58], [7.51, 1.85, 1.56], [9.45, 3.57, 3.16], [0.36, 1.02, 9.1], [9.16, 6.39, 4.27], [3.01, 8.65, 7.71], [10.35, 1.65, 0.58], [5.47, 7.9, 8.48], [3.53, 10.86, 4.03], [0.99, 3.91, 0.5], [9.83, 7.69, 9.59], [10.19, 9.97, 10.7], [4.95, 8.88, 5.62], [3.88, 5.5, 3.8], [7.34, 10.33, 6.25], [0.57, 6.77, 5.21], [2.14, 9.58, 1.39], [8.09, 3.78, 7.65], [5.53, 3.35, 6.71], [10.73, 5.21, 7.17], [0.3, 2.36, 6.53], [1.46, 3.46, 9.08], [9.9, 8.46, 6.08], [4.46, 7.92, 2.64], [7.36, 3.41, 10.35], [3.7, 0.25, 8.45], [5.79, 1.66, 3.97], [5.48, 5.03, 11.12], [10.89, 7.97, 1.09]], "Ta": [[6.32, 8.48, 2.25], [2.18, 7.16, 8.74], [0.31, 9.74, 1.99], [5.65, 10.41, 10.94], [6.18, 3.37, 0.77], [7.73, 10.96, 7.91], [8.21, 2.47, 8.99], [4.7, 7.12, 4.59], [10.86, 0.74, 7.23], [9.95, 6.63, 5.93], [6.78, 4.86, 6.57], [0.42, 2.48, 10.49], [10.85, 9.16, 9.06], [5.81, 6.66, 9.84], [4.58, 1.99, 7.72]], "Zr": [[3.47, 8.15, 0.84], [8.78, 0.47, 0.7], [8.99, 8.24, 0.3], [8.97, 5.39, 2.56], [1.8, 5.98, 3.82], [7.67, 2.51, 3.58], [1.32, 4.11, 7.12], [4.77, 9.53, 7.55], [0.44, 6.01, 0.8], [5.33, 10.89, 4.61], [2.19, 10.93, 9.55]]}}, "density": {"method": "The volume that VASP's r²SCAN+rVV10 gave after the learned potential's quench.", "known_error": "It was 4% from the measured density (root mean square) in 45 oxide glasses and dense films.", "g_per_cm3": 6.96}, "thermal_conductivity": {"method": "Calculated by the harmonic theory of Allen and Feldman, in r²SCAN+rVV10 without spin, by our plane-wave PAW DFT code. That relaxed the cell's atoms again at its volume, to 0.003 eV/Å, and found its force constants by perturbation theory, at 500 eV and Γ. They were interpolated to 4×4×4 wavevectors, with the long-ranged forces of the Born charges. A mode's diffusivity sums its couplings to the others by the heat flux, and we gave that sum's delta function a Gaussian's standard deviation of 1 meV, which is four spacings of the lower half of the modes. The modes have Bose–Einstein statistics, and the structure is frozen at every temperature. Anharmonicity, the long free paths of sound waves, any electrons' heat and a film's interfaces are left out.", "known_error": "It usually reads low, and it failed its check on films. For about 55 bulk oxide glasses at room temperature, it gave a median 0.8 of the measured value, and 0.65 to 1.1 for eight in ten. About a quarter of those were measured as diffusivities, which we multiplied by our own heat capacities. For 19 oxide and nitride films the median was 0.8 too, but that range was 0.5 to 1.6, and it predicted the changes between one laboratory's films no better than assuming none. In–Zn and In–Ga–Zn oxides read 0.45 to 0.75, and no oxide of Hf or Zr could be checked. Other temperatures are nearly unchecked, and the cold values can be much lower still, as Si₃N₄'s was at 100 K.", "at_300_k_w_per_m_k": 0.821, "along_x_y_and_z_at_300_k_w_per_m_k": [0.876, 0.82, 0.766], "by_temperature_w_per_m_k": {"100 K": 0.424, "150 K": 0.577, "200 K": 0.686, "250 K": 0.764, "300 K": 0.821, "400 K": 0.892, "500 K": 0.932, "600 K": 0.956}}, "dielectric_response": {"method": "Perturbation theory in r²SCAN+rVV10 by our DFT code, on a shifted 2×2×2 mesh, with the ions' part from the harmonic modes at Γ. One soft mode can dominate that part in a cell.", "known_error": "These weren't themselves checked against measurements. In 356 oxide cells both constants were a median 2% above those of a method in VASP, whose static constant erred by about 25% against measured oxides. That one was 1.6 to 1.8 times too high for five of nine films with much La or Zr, and only 0.4 to 0.6 of the four highest measured constants, those of Nb₂O₅, SrTa₂O₆, LaLuO₃ and a bismuth borate.", "electronic_dielectric_constant": 4.5, "static_dielectric_constant": 26.6, "mean_born_charges_e": {"La": 4.38, "O": -2.57, "Ta": 6.09, "Zr": 5.29}}, "run_times": ["r²SCAN+rVV10 relaxation, perturbation theory with a field and Allen–Feldman sums in our DFT code (103 atoms): 680 s on 16 vCPUs (AMD EPYC)."]}